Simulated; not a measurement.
{"formula": "ZnGa2O4", "space_group": "Fd-3m", "property": "the gap, split-off energies, and Rashba and valley splittings of an insulator", "method": {"name": "a study of the band edges with spin–orbit coupling, starting from the crystal as relaxed in r²SCAN", "program": "dft", "settings": {"functional": "r2SCAN"}, "run_in": "r²SCAN with spin–orbit coupling", "as_run": ["The DFT code calculated the crystal again in r²SCAN with spin–orbit coupling, self-consistently and with no atom moved."], "in_general": "The DFT code finds the band edges self-consistently with spin–orbit coupling, on the ground state's structure. A Rashba or other linear coefficient is half the slope at which the spins' branches part, from where time reversal joins them. In r²SCAN, split-off energies lie typically 5% under the measurements in Carrier and Wei (arXiv:cond-mat/0403409). One giant Rashba splitting matches Sakano's photoemission (arXiv:1205.3005). The gaps are too narrow. The DFT code gives the levels and spins. Our own scripts take their differences and slopes, and take the crystal field out of a split-off energy by Hopfield's model."}, "notes": ["The DFT code calculated the crystal again in r²SCAN with spin–orbit coupling, self-consistently and with no atom moved.", "The crystal has an inversion, which with time reversal keeps every level twofold, so no band's spins are split."], "values": {"band_gap_with_spin–orbit_coupling_in_r²SCAN_in_eV": 3.23, "split-off_energy_of_the_valence_edge_in_r²SCAN_in_eV": null, "spin_splitting_at_the_valence_edge_in_r²SCAN_in_meV": 0, "linear_coefficient_of_the_valence_edge's_spin_splitting_in_r²SCAN_in_eV_Å": 0, "share_of_Rashba's_pattern_in_the_valence_edge's_spins_in_r²SCAN_in_%": 0, "share_of_the_valence_edge's_spins_on_one_axis_in_r²SCAN_in_%": null, "overall_share_of_the_valence_edge's_spins_on_one_axis_in_r²SCAN_in_%": null, "split-off_energy_of_the_conduction_edge_in_r²SCAN_in_eV": null, "spin_splitting_at_the_conduction_edge_in_r²SCAN_in_meV": 0, "linear_coefficient_of_the_conduction_edge's_spin_splitting_in_r²SCAN_in_eV_Å": 0, "share_of_Rashba's_pattern_in_the_conduction_edge's_spins_in_r²SCAN_in_%": 0, "share_of_the_conduction_edge's_spins_on_one_axis_in_r²SCAN_in_%": null, "overall_share_of_the_conduction_edge's_spins_on_one_axis_in_r²SCAN_in_%": null, "valley_splitting_of_the_valence_edge_in_r²SCAN_in_meV": 0}, "structure": {"origin_choice": 2, "cell": {"a": 8.328}, "sites": [["Zn", "8a", 0.125, 0.125, 0.125], ["Ga", "16d", 0.5, 0.5, 0.5], ["O", "32e", 0.2616, 0.2616, 0.2616]], "relaxed_in": "r²SCAN", "starting_structure": "a calculated one from the Materials Project"}, "notes_on_the_results": {"notes": ["Band gap with the coupling: 3.23 eV, indirect, from a point near k = (0.54, 0.54, 0) to Γ, against 3.24 eV without it. Here k is in the reciprocal axes of the conventional cell.", "Without the coupling, neither edge is a threefold level that lies clear of the other bands, so no split-off energy is given."]}, "run_times": {"this_calculation": ["r²SCAN+SOC single point with band energies (14 atoms, 4×4×4 k-mesh, with a search for the band edges over many further k-points): 41 s on 16 vCPUs (Intel Xeon)."]}}